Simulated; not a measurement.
{"formula": "RbCuFe(PO4)2", "space_group": "P2_1/c", "property": "orbital make-up of the electronic states", "method": {"name": "r²SCAN+U (U = 3 eV on Cu and 2.5 eV on Fe), with Löwdin's projections of the states", "program": "our DFT code", "known_error": "In our tests on eleven compounds of Cr to Ni, VASP's U, which acts on other orbitals than our DFT code's, gave the d states 1 to 9 points more of the valence edge, in one made the lowest empty state another band's, and moved the d states' centre up by up to 0.4 eV and the anion's p down by up to 0.6 in the five where those were compared, while another choice of orbitals often changes a share by 10 to 60% of itself."}, "notes": ["Our DFT code projects the states on free atoms' orbitals, made orthogonal by Löwdin's method, and our own script averages over energy, so counts and shares are approximate.", "A shell's centre is the mean energy of the middle 80% of its filled states, over all its element's atoms, and its marks are the means around their 10% and 90% points. Its count includes its share of the bonds, so a formally empty shell has one too.", "What a shell has below the lowest energy that is counted, as in the 2s bands of N, O and F, is left out, so its count can be short.", "Energies are from the valence-band top, and states are counted down to −12 eV, or −17 for Rb 4p. A shell may have gaps between its marks, so its centre is a mean and needn't be a level. Weight in a distant band can pull a mark far out, and the centre too.", "The U lowers the filled states of the shell that it acts on and raises the empty ones, so these figures depend on its size.", "The shares of the highest filled and the lowest empty state are means over any states that are degenerate with them. Those within 0.3 eV can differ, since a flatter band nearby can outweigh that state.", "The rest of the states lies in shells that aren't named, such as most elements' outer s, or in no orbital, as between the atoms. Most metals' empty p shells aren't projected on, so their neighbours' counts and shares take in part of that weight.", "These states are calculated without spin–orbit coupling, which would split Rb 4p.", "The remaining notes are on the crystal's structure and ground state.", "In our tests on ten oxides and oxychlorides of divalent Cu, the gap in r²SCAN with a U missed measured ones by 0.4 eV on average, and was from 1.0 too narrow to 0.4 too wide.", "r²SCAN+U can choose the wrong magnetic order, or give one to a crystal that really has none.", "Where Cu is beyond divalent, the gap and the moments can be false: r²SCAN with a U gave both to LaCuO₃, whose films are paramagnetic metals (Wang et al., arXiv:2504.07369, 2025)."], "caution": "The crystal's structure or ground state is in some doubt; see the notes after the results.", "values": {"filled_shells": {"Rb 4p": {"electrons_per_atom": 6.0, "centre_eV": -8.48, "lower_mark_eV": -8.9, "upper_mark_eV": -8.0}, "Cu 3d": {"electrons_per_atom": 9.2, "centre_eV": -3.09, "lower_mark_eV": -5.4, "upper_mark_eV": -1.1}, "Fe 3d": {"electrons_per_atom": 5.6, "centre_eV": -5.78, "lower_mark_eV": -7.7, "upper_mark_eV": -1.9}, "P 3p": {"electrons_per_atom": 1.0, "centre_eV": -5.09, "lower_mark_eV": -6.8, "upper_mark_eV": -2.4}, "O 2p": {"electrons_per_atom": 5.1, "centre_eV": -2.94, "lower_mark_eV": -6.7, "upper_mark_eV": -0.5}}, "shares_within_0.3_eV_of_the_valence_band_top_percent": {"O 2p": 85, "Cu 3d": 10, "Fe 3d": 3, "the rest": 2}, "shares_within_0.3_eV_of_the_conduction_band_bottom_percent": {"Cu 3d": 63, "O 2p": 24, "Fe 3d": 8, "P 3p": 1, "the rest": 4}, "shares_of_the_highest_filled_state_percent": {"O 2p": 80, "Cu 3d": 16, "Fe 3d": 1, "the rest": 2}, "shares_of_the_lowest_empty_state_percent": {"Cu 3d": 60, "O 2p": 21, "Fe 3d": 12, "P 3p": 1, "the rest": 5}}, "structure": {"cell": {"a": 8.086, "b": 9.932, "c": 9.234, "beta": 116.37}, "sites": [["Rb", "4e", 0.1577, 0.1346, 0.0754], ["Cu", "4e", 0.4273, 0.1188, 0.5578], ["Fe", "4e", 0.2289, 0.6239, 0.2455], ["P", "4e", 0.1217, 0.5887, 0.8577], ["P", "4e", 0.4938, 0.1584, 0.8607], ["O", "4e", 0.0307, 0.5099, 0.2465], ["O", "4e", 0.102, 0.7104, 0.7497], ["O", "4e", 0.1062, 0.6312, 0.01], ["O", "4e", 0.3124, 0.5222, 0.9026], ["O", "4e", 0.3408, 0.6103, 0.4888], ["O", "4e", 0.3563, 0.2377, 0.8983], ["O", "4e", 0.394, 0.0375, 0.7451], ["O", "4e", 0.4505, 0.7432, 0.7548]], "relaxed_in": "r²SCAN+U (U = 3 eV on Cu and 2.5 eV on Fe)", "starting_structure": "a measured one from the Crystallography Open Database"}, "ground_state": {"method": "r²SCAN+U", "program": "our DFT code", "energy_above_hull_meV_per_atom": 0, "magnetic_order": "antiferromagnetic"}, "notes_on_the_results": {"notes": ["The highest energy at which Rb 4p holds most of the states is −8.28 eV, with no empty range between that and the next filled states.", "The remaining notes are on the crystal's structure and ground state.", "The electrons with a U may settle in several states, and this is the lowest that a search found in this cell."]}, "run_times": {"this_property": ["Our DFT code, r²SCAN+U single point with density of states (104 atoms, 3×3×3 k-mesh, 144-point k-mesh for the density of states, spin-polarised): 16 min on 16 vCPUs (AMD EPYC)."]}}